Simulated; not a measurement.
{"formula": "Sr3Mg3Sn8", "space_group": "Immm", "property": "Mössbauer parameters", "of": {"nucleus": "119Sn"}, "method": {"name": "r²SCAN", "program": "dft", "known_error": "In our tests its isomer shifts missed 27 measured ones by 0.12 mm/s on average, and its splittings were typically a quarter off, and too large for tin(II)."}, "notes": ["The parameters are for atoms at rest. Velocities are for the γ ray of 23.87 keV. The splitting has the sign of eQVzz, for the excited level's tabulated quadrupole moment Q of −132 mb (Stone, IAEA, INDC(NDS)-0833, 2021). A site's number counts its element's sites in the structure's order.", "The isomer shift is against CaSnO₃ or SnO₂, from the density at the nucleus by a straight line that is fitted to the measured shifts of 27 sites. How well it ranks similar crystals hasn't been tested.", "Spin–orbit coupling is left out, which can move the gradients at and beside Sn. In our tests it moved some heavy elements' by next to nothing, and Bi's in Bi₂Se₃ by over half.", "Where the asymmetry is near 1, the signs and Vzz's axis say little.", "The remaining notes are on the crystal's structure and ground state.", "r²SCAN puts grey tin, the reference for Sn, about 0.1 eV per atom too far below white tin, the metal (against the real difference in Mehl et al., arXiv:2010.07168). So a metal's formation energy can be about 0.1 eV too high for each Sn atom, as our fit to measured intermetallics also finds, with a wide scatter. That changes its energy above the hull only where elemental Sn is a competing phase."], "values": {"sites": {"Sn1": {"isomer_shift_mm_per_s": 2.3, "quadrupole_splitting_mm_per_s": 0.54, "Vzz_1e21_V_per_m2": -6.07, "asymmetry": 0.68, "Vzz_axis": "along a"}, "Sn2": {"isomer_shift_mm_per_s": 2.42, "quadrupole_splitting_mm_per_s": 0.97, "Vzz_1e21_V_per_m2": 10.2, "asymmetry": 1.0}}, "mean_isomer_shift_mm_per_s": 2.36}, "structure": {"cell": {"a": 4.495, "b": 11.629, "c": 15.639}, "sites": [["Sr", "2a", 0, 0, 0], ["Sr", "4i", 0, 0, 0.2929], ["Mg", "2d", 0.5, 0, 0.5], ["Mg", "4h", 0, 0.2026, 0.5], ["Sn", "8l", 0, 0.3043, 0.1342], ["Sn", "8l", 0, 0.3618, 0.3487]], "relaxed_in": "r²SCAN", "starting_structure": "a calculated one from the Alexandria database"}, "ground_state": {"method": "r²SCAN", "program": "dft", "energy_above_hull_meV_per_atom": 129, "magnetic_order": "none"}, "notes_on_the_results": {"notes": ["At Sn2 the asymmetry is so near 1 that the quadrupole splitting and Vzz have no sign.", "By Löwdin's projections, Sn1's valence shell holds 1.53 s and 3.01 p electrons, of which the p orbital along the axis of Vzz holds 1.02 electrons, and the two across it 1.00 each on average; Sn2's valence shell holds 1.51 s and 2.78 p electrons, of which the p orbital along the axis of Vzz holds 0.82 electrons, and the two across it 0.98 each on average. These counts move charge from anions to cations, so they compare only between sites with like neighbours, and to about 0.03 electron. In our tests an imbalance of under 0.2 electron followed the gradient poorly. In a few test crystals an s electron was worth about +3.6 mm/s of shift, and a p electron −0.4."]}, "run_times": {"this_property": ["r²SCAN single point with electric field gradients, 2 runs (14 atoms): 12 s (288 k-points) and 46 s (576 k-points) on 16 vCPUs.", "r²SCAN single point (14 atoms, 288 k-points): 23 s on 16 vCPUs (Intel Xeon).", "Together these used 22 vCPU-minutes."]}}